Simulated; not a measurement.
{"formula": "AgSeH", "space_group": "Aem2", "property": "refractive index and optical absorption", "method": {"name": "r²SCAN+rVV10 by independent particles, moved to HSE06's gap, without excitons, local fields, phonons or spin–orbit coupling", "program": "dft", "known_error": "In our tests on 54 crystals with direct gaps over 1.2 eV, it missed the refractive index measured below the gap by 3% on average, while Abbe numbers were about a quarter too high, and absorption near the edge was often only half the measured."}, "notes": ["Local fields would lower the index and the absorption most for light polarised perpendicular to its layers. In our tests on four layered semiconductors, that index less the one within the layers was 0.2 to 0.6 too high, so a large birefringence may be half the real one, and a small one many times too small or of the wrong sign.", "The onsets share the error of HSE06's gap. In our tests on 80 compounds of Cu or Ag, HSE06 missed the measured gap by 0.35 eV on average, and was usually too narrow.", "Coordinates of k are in the reciprocal axes of the conventional cell.", "The remaining notes are on the crystal's structure and ground state.", "r²SCAN+rVV10 puts Cu's and Ag's filled d levels too high, so such a compound's gap is typically 0.6 to 1.1 eV too narrow, and can close."], "values": {"refractive_index_at_long_wavelengths": 2.39, "electronic_permittivity": 5.73, "refractive_index_at_589_nm": 2.62, "refractive_index_at_589_nm_by_polarisation": {"along a": 2.56, "along b": 2.6, "along c": 2.7}, "birefringence_at_long_wavelengths": 0.027, "birefringence_at_589_nm": 0.141, "abbe_number": null, "onset_of_direct_absorption_at_1_per_μm_eV": 2.41, "onset_above_band_gap_eV": 0.67, "onset_of_direct_absorption_at_10_per_μm_eV": 2.94, "direct_absorption_at_589_nm_per_μm": 0, "efficiency_of_an_ideal_solar_cell_0.5_μm_thick_by_direct_absorption_percent": 9.5}, "structure": {"cell": {"a": 6.828, "b": 5.921, "c": 5.935}, "sites": [["Ag", "4a", 0, 0, 0], ["H", "4c", 0.3371, 0.25, 0.2321], ["Se", "4c", 0.2976, 0.25, 0.9881]], "relaxed_in": "r²SCAN+rVV10", "starting_structure": "a calculated one from the Alexandria database"}, "ground_state": {"method": "r²SCAN+rVV10", "program": "dft", "energy_above_hull_meV_per_atom": 41, "magnetic_order": "none"}, "notes_on_the_results": {"notes": ["Every transition is moved up by 0.54 eV, which makes the least direct gap 2.38 eV, as in HSE06. The band gap in HSE06 is 1.74 eV, and without phonons nothing is absorbed between the two.", "The transition across r²SCAN+rVV10's least direct gap, at the zone-boundary point k = (0, 0, 1), is allowed: its Kane energy 2|p|²/m is 3.46 eV, as a mean over polarisations (0.00 along a, 0.00 along b and 10 along c).", "Some polarisation reaches 1 per μm at 2.38 eV, and at 2.65 eV all of them do, a spread of 0.27 eV. By axis, it is first reached at 2.65 eV along a, 2.59 eV along b and 2.38 eV along c.", "Up to 9 eV, the mean ε₂, smoothed by 0.1 eV, has peaks of 9.6 at 5.1 eV and 4.8 at 6.6 eV.", "The mean index rises by 0.2820 from 656 to 486 nm, for an Abbe number of 5.7, which doesn't count, since the crystal absorbs at or near those wavelengths.", "Sunlight (AM1.5G) offers 21.4 mA/cm² above the band gap of 1.74 eV, of which a film 500 nm thick on a mirror, with no reflection at its front, absorbs 7.3 by direct transitions. With only the radiative loss of a perfect absorber with that gap, a film's efficiency would be 9.5%. With so indirect a gap a real film also absorbs with a phonon's help, as silicon does, and could be far more efficient."]}, "run_times": {"this_property": ["HSE06 single point (6 atoms, 128 k-points): 15 s on 16 vCPUs (Intel Xeon).", "r²SCAN+rVV10 single point with independent-particle optics (6 atoms, 144 k-points, 72-point k-mesh for the optics, 60 bands, k·p interpolation between the k-points): 24 s on 4 vCPUs (Intel Xeon).", "r²SCAN+rVV10 single point with independent-particle optics (6 atoms, 144 k-points, 1 k-point for the optics, 11 empty bands): 18 s on 4 vCPUs (Intel Xeon).", "Together these used 6.8 vCPU-minutes."]}}